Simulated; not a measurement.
{"formula": "TiTa2Fe8Al", "space_group": "P3m1", "property": "magnetocrystalline anisotropy and orbital moments", "method": {"name": "r²SCAN with spin–orbit coupling, in the projected form, by second variation, summed by tetrahedra, without the spins' canting", "program": "dft", "known_error": "On 20 ferromagnetic metals in our tests, given their measured structures and orders, it had the measured easy direction for 16 and the anisotropy constant within a factor of two for 10, but another order can reverse its sign. r²SCAN has no unique form for spins that can tilt. On 60 random magnets with small cells, in the DFT code but with smearing, older PAW data and coarser k-meshes, the spin–orbit part in its multicollinear form, which we trust less, differed from the projected form's by a median of 21%, and had the other sign for 6."}, "notes": ["With so heavy an element, second variation can be a third off a self-consistent result.", "The anisotropy is for 0 K, and includes the dipolar energy. We haven't tested the orbital moments against measurements.", "An element's sites are numbered as they come in the structure.", "The remaining notes are on the crystal's structure and ground state.", "r²SCAN puts the magnetic metals Cr, Fe and Co too low in energy beside many of their compounds, so one that has been made can seem unstable, most of all where that element is among its competing phases.", "r²SCAN can give a metal moments that are too large, or that the real one lacks, and can choose the wrong order."], "structure": {"cell": {"a": 4.82, "c": 7.826}, "sites": [["Ti", "1a", 0, 0, 0], ["Ta", "1a", 0, 0, 0.3818], ["Ta", "1b", "1/3", "2/3", 0.8737], ["Fe", "1c", "2/3", "1/3", 0.4403], ["Fe", "1c", "2/3", "1/3", 0.9417], ["Fe", "3d", 0.497, 0.503, 0.1899], ["Fe", "3d", 0.835, 0.165, 0.69], ["Al", "1b", "1/3", "2/3", 0.4998]], "relaxed_in": "r²SCAN", "starting_structure": "a calculated one, made by putting other elements into a structure from the Materials Project or the Crystallography Open Database and relaxing it with the learned potential PET-OMat"}, "values": {"anisotropy_constant_MJ_per_m3": -1.0, "anisotropy_energy_meV_per_magnetic_atom": -0.12, "easy_plane_at_right_angles_to": "c", "direction_is_clear_of_the_k_point_error": true, "field_that_turns_it_out_of_the_plane_T": 2.3, "spin_magnetisation_T": 1.12, "orbital_moments_μB": {"spins along c": {"Ti": -0.042, "Ta1": -0.031, "Ta2": -0.016, "Fe1": 0.061, "Fe2": 0.055, "Fe3": 0.047, "Fe4": 0.051, "Al": -0.003}, "spins along a": {"Ti": -0.04, "Ta1": -0.02, "Ta2": -0.016, "Fe1": 0.051, "Fe2": 0.048, "Fe3": 0.054, "Fe4": 0.055, "Al": -0.005}}}, "ground_state": {"method": "r²SCAN", "program": "dft", "energy_above_hull_meV_per_atom": 38, "magnetic_order": "ferrimagnetic"}, "notes_on_the_results": {"notes": ["Spin–orbit coupling is added to the collinear state by second variation. In r²SCAN the spin moments within atomic spheres are Ti −0.85, Ta1 −0.65, Ta2 −0.63, Fe1 2.42, Fe2 2.44, Fe3 2.37, Fe4 2.36, Al −0.10 μB. The magnetic atoms are taken to be those of Fe1, Fe2, Fe3 and Fe4.", "The spins lie in the plane at right angles to c. Along c they cost 0.123 meV per magnetic atom more, so K = −1.00 MJ/m³, to within about 0.04 from the k-points and how they are summed.", "In meV per magnetic atom, the energy along a less that along c is made of −0.115 from spin–orbit coupling in second variation with smearing, −0.010 from removing the smearing and +0.001 from the dipolar fields between the atoms (without a sample's shape). Half the change in each element's spin–orbit energy is Ti +0.003, Ta −0.096, Fe −0.013, Al +0.000. That splits what two elements cause together equally between them, and would add up to the first part if second order were exact.", "Orbital moments are means over a site's atoms, projected on orthogonalised (Löwdin) atomic orbitals, in second variation, and positive where parallel to the atom's spin.", "As a magnet it has no easy axis, and so no magnetic hardness.", "The dipolar part is summed over the spin density of the run without spin–orbit coupling. It leaves out each atom's field on itself, taking an atom to be all the points that lie nearest to it.", "In its projected form, r²SCAN sees the spin density only along the direction that is being tested, so a tilt of the spins away from that direction has no exchange field. Symmetry lets the spins cant when they lie along some of these directions. The projected form leaves out the energy of that canting, which can exceed the whole anisotropy, and reverse its sign.", "The finest k-mesh has 7,776 points. The directions' energies are summed on it by tetrahedra, which have no smearing but converge more slowly with the k-mesh. The density, the spin and orbital moments and the elements' shares have a Gaussian smearing of 0.1 eV. The PAW data and the cutoff, of 561 eV, are the defaults of the DFT code."]}, "run_times": {"this_property": ["r²SCAN single point (12 atoms, 288 k-points, spin-polarised): 77 s on 8 vCPUs (Intel Xeon).", "NumPy and SciPy, dipolar sum over the spin density: 10 s on 8 vCPUs (Intel Xeon).", "r²SCAN single point with force-theorem magnetic anisotropy, continued from the converged state, 2 runs (12 atoms, 288 k-points, spin-polarised): 12 min (2,304-point k-mesh for the non-self-consistent bands) and 30 min (7,776-point k-mesh for the non-self-consistent bands) on 8 vCPUs (Intel Xeon).", "Together these used 5.8 vCPU-hours."]}}